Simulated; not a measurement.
{"step": "Al(C2H5)2* + TiF4* → Al(C2H5)2F* + TiF3*", "face": "Al₃Ti(110)", "about": "Part of a network of reactions for the thermal atomic layer deposition of Al3Ti on itself. The slab was cut from the crystal at rev-vdW-DF2's lattice (a = 3.833, c = 8.610 Å), and is 8.1 Å thick, with its lowest 57% of atoms held and Al outermost. In rev-vdW-DF2 it had the lowest surface energy of 23 endings of 9 low-index faces that aren't polar, each in its smallest cell, at chemical potentials midway between those of the film's equilibria with its two neighbouring solids. In rev-vdW-DF2's tests of this slab with Cl, CO and an adatom, a finer k-mesh than the energies' moved an energy of adsorption by up to 0.03 eV (1.9%), a wider cell (where the site was the same) by 0.007 eV (0.5%), and more held layers by 0.07 eV (4.5%), where the percentages are of those energies' mean size.", "method": "Plane-wave PAW DFT in our DFT code. rev-vdW-DF2 made the structures and vibrations, from starts that learned potentials proposed, and r²SCAN+rVV10, optB88-vdW and RPBE are single points on those structures. optB88-vdW is close kin to rev-vdW-DF2, so their agreement shows little, and RPBE has no dispersion, so it binds large fragments too weakly. A star marks what is adsorbed. Each fragment is alone in its cell on a clean face, where a film that grows is crowded and rough. Energies are electronic, with no zero-point energy unless they say so. The slab is Al88Ti24, with its lowest 64 atoms held, in a cell of 1.87 nm² by 27.5 Å, with a dipole correction. Its k-mesh is 2×2 shifted for structures and 2×2 shifted for energies, which are extrapolated from a Gaussian smearing of 0.2 eV. Each energy had a search for lower electronic states. rev-vdW-DF2's also tested for a magnet, and the other methods have spin only where it found one. Wavenumbers are with the slab held still, so by the reduced mass the stretch of a bond to one of its atoms is too low, by up to about half where that atom is much the lighter. Reactants and products are each at their lowest found, and apart, from runs that aren't among those timed here. For a metal complex that any cycle doses, a whole silane, H2, O2, O3 and N2O, that is only among the forms in which it lands from the gas. Atoms count as bonded within 1.22 times the sum of their covalent radii plus 0.1 Å, and hollows of different stacking aren't told apart.", "search": "The learned potential PET-MAD began 18 scans and 40 guesses with the bonds half made, and refined the lowest, which it also tried at 24 other places. Another learned potential climbed from 32 copies of the lowest tops. DFT tried 2 of the lowest paths, and a lower one may exist. Moves between sites and conformers are taken to be faster than the step. One calculator jumped between all these structures, which is the likely cause of any warning on its trajectory's energy.", "known_errors": ["Against 15 barriers of small molecules on Ru, Rh, Ir and NiAl, derived from measurements (three are those of functionals that match molecular beams, one of them RPBE), the mean absolute error was 0.41 eV (46% of the mean size) in rev-vdW-DF2, 0.50 (55%) in r²SCAN+rVV10, 0.35 (39%) in optB88-vdW and 0.16 (18%) in RPBE. On average rev-vdW-DF2 put the 7 from the gas 0.56 eV (77%) too low, the 5 splittings on the surface 0.29 eV (31%) too low and the 3 recombinations 0.28 eV (22%) too high. In rev-vdW-DF2, 29 differences between them of over 0.2 eV (0.87 on average) were 58% off, and 86% had the right sign. So rev-vdW-DF2 missed our pass mark (0.2 eV and 25%, with differences under 50% off and 85% right in sign). RPBE met it. Trends between faces are barely tested. No measured case had a halogen, a precursor or a large ligand, or was on Mo or a silicide.", "In all 26 whole reactions that were checked against tabulated enthalpies (of metal halides, carbonyls and RuO₄), all four methods put the way from the gaseous precursor to the film too far uphill, by a mean 1.6 to 1.9 eV a molecule (47% to 57% of the mean size). Their spread doesn't show this error, and how it's shared among the steps is unknown.", "A random 162 steps were searched again on PET-MAD alone, about three times as hard and from another seed. In rev-vdW-DF2 its top was over 0.1 eV lower (about 14% of a typical barrier) in 24, and that much higher in 11. Only 10 of the lower ones were converged saddles that lead to the products, and those were at most 0.5 eV lower.", "As a test of the program alone, VASP made r²SCAN+rVV10 single points on the same structures for 1099 steps of smaller fragments without spin. Its barriers differed from our DFT code's by a mean 0.004 eV (0.6% of their mean size), and by at most 0.03."], "outcome": "The top is a saddle that was converged on DFT's forces, with a negative curvature along its mode. DFT relaxations from its two sides gave the structures before and after it. Those could stop at 0.05 eV/Å, so either may be a shelf and no true minimum.", "top_above_the_reactants_eV": {"rev-vdW-DF2": 0.63, "r²SCAN+rVV10": 0.67, "optB88-vdW": 0.63, "RPBE": 0.72, "range": "0.09 eV, 14% of their mean size (0.04 eV without RPBE)"}, "reaction_energy_eV": {"rev-vdW-DF2": 0.58, "r²SCAN+rVV10": 0.51, "optB88-vdW": 0.55, "RPBE": 0.56, "range": "0.07 eV, 13% of their mean size (0.07 eV without RPBE)", "signs": "agree"}, "rates": {"about": "By transition-state theory, at kT/h over the highest in free energy of the top and the two sides, with no tunnelling, diffusion or count of equivalent paths. Where two fragments meet, a constant is per site, and is to be multiplied by both coverages. The adsorbate's atoms vibrate harmonically on a rigid slab, with imaginary modes and those under 50 cm⁻¹ raised to that, which understates the entropy of what is loosely bound.", "°C": [200, 300, 400], "forward": {"rev-vdW-DF2_zero_point_change_to_the_top_eV": -0.03, "rev-vdW-DF2_prefactor_over_the_top_at_300_°C_per_s": "2.1e+12", "log10_rate_constant_per_s": {"rev-vdW-DF2": [5.9, 7.0, 7.8], "r²SCAN+rVV10": [5.4, 6.7, 7.5], "optB88-vdW": [5.9, 7.1, 7.9], "RPBE": [4.9, 6.2, 7.1], "range": [1.0, 0.9, 0.8], "range_without_RPBE": [0.5, 0.4, 0.4]}}, "backward": {"rev-vdW-DF2_zero_point_change_to_the_top_eV": -0.01, "rev-vdW-DF2_prefactor_over_the_top_at_300_°C_per_s": "1.4e+12", "log10_rate_constant_per_s": {"rev-vdW-DF2": [11.7, 11.8, 11.8], "r²SCAN+rVV10": [10.5, 10.8, 11.0], "optB88-vdW": [11.5, 11.6, 11.7], "RPBE": [10.5, 10.8, 11.0], "range": [1.2, 1.0, 0.8], "range_without_RPBE": [1.2, 1.0, 0.8]}}}, "in_rev-vdW-DF2": {"apart": {"Al(C2H5)2*": "Al to 4 Al and 1 Ti", "TiF4*": "Ti to 4 Al and 1 Ti; F to 1 Al (×4)", "Al(C2H5)2F*": "Al to 2 Al and 1 Ti; F to 1 Al", "TiF3*": "Ti to 4 Al and 1 Ti; F to 1 Al (×3)"}, "along_the_path": {"before": {"eV_against_the_top_on_the_structures_mesh": -0.55, "parting_Ti16–F17_Å": 2.0, "forming_Al1–F17_Å": 3.25, "bonded": "Al to 4 Al and 1 Ti; Ti to 4 Al and 1 Ti; F to 1 Al (×4)"}, "top": {"eV_against_the_top_on_the_structures_mesh": 0.0, "parting_Ti16–F17_Å": 3.21, "forming_Al1–F17_Å": 1.93, "bonded": "Al to 2 Al and 1 Ti; Ti to 4 Al and 1 Ti; F to 1 Al (×4)"}, "after": {"eV_against_the_top_on_the_structures_mesh": -0.15, "parting_Ti16–F17_Å": 3.39, "forming_Al1–F17_Å": 1.91, "bonded": "Al to 4 Al and 1 Ti; C to 1 Al; Ti to 4 Al and 1 Ti; F to 1 Al (×4)"}}, "at_the_top": {"bonds_to_the_slab_Å": {"Al1–Al(s)": [2.88, 2.89], "Al1–Ti(s)": [3.0], "Ti16–Ti(s)": [2.58], "Ti16–Al(s)": [2.8, 2.86, 2.88, 3.06], "F17–Al(s)": [1.87], "F18–Al(s)": [1.92], "F19–Al(s)": [1.88], "F20–Al(s)": [1.91]}, "own_bonds_Å": {"Al1–C2": 2.0, "C2–C5": 1.53, "Al1–C9": 2.04, "C9–C12": 1.53, "Al1–F17": 1.93, "Ti16–F18": 1.96, "Ti16–F19": 1.98, "Ti16–F20": 1.97}, "bader_charge_e": -2.08, "bader_charges_e": {"Al1": 1.76, "C2": -0.63, "C5": 0.03, "C9": -0.7, "C12": 0.02, "Ti16": 1.18, "F17": -0.97, "F18": -0.84, "F19": -0.84, "F20": -0.84}, "work_function_eV": {"clean": 4.31, "with_it": 4.33}, "d_band_centre_of_the_bonded_atoms_when_clean_eV": 1.23, "largest_move_of_a_slab_atom_Å": 0.12, "wavenumbers_cm-1": "20i 42 72 75 93 97 111 114 122 125 137 151 154 172 186 199 206 216 247 266 275 279 313 321 396 432 434 483 492 513 564 607 861 894 925 932 979 998 1152 1167 1194 1208 1355 1365 1380 1389 1433 1435 1445 1453 2866 2867 2892 2898 2903 2907 2953 2957 2967 2985", "structure_Å": "Al1 0.00 0.00 1.70; C2 0.81 -1.32 2.97; H3 0.44 -0.99 3.96; H4 0.31 -2.30 2.80; C5 2.33 -1.53 3.02; H6 2.63 -2.23 3.81; H7 2.71 -1.93 2.07; H8 2.87 -0.58 3.21; C9 -0.12 1.78 2.69; H10 -0.81 1.40 3.47; H11 -0.67 2.65 2.29; C12 1.19 2.25 3.35; H13 1.73 1.41 3.81; H14 1.88 2.71 2.62; H15 1.01 3.00 4.14; Ti16 -4.75 -1.84 1.34; F17 -1.83 -0.58 1.81; F18 -4.40 -3.70 1.83; F19 -6.63 -2.21 1.81; F20 -4.59 0.06 1.86; Ti(s) 0.23 -0.19 -1.29; Al(s) -2.12 -1.00 0.01; Al(s) 0.44 2.31 0.04; Ti(s) -4.58 -1.84 -1.24; Al(s) -7.08 -2.68 0.05; Al(s) -4.36 0.72 0.08; Al(s) -4.78 -4.41 0.08"}}, "notes": ["Whatever has over nine atoms other than H is in a wider cell than the rest. Each energy is taken against its own cell's clean slab.", "Past the top further bonds part, to give Al(C2H5)F* + TiF3* + C2H5*, so the path doesn't end at the equation's products, and any backward rate follows only from detailed balance."], "doubts": ["Some of these results are doubtful; see the notes after them."], "notes_on_the_results": {"doubts": ["TiF3* has a moment in r²SCAN+rVV10 that differs from rev-vdW-DF2's by over 2 μB, so that energy may include the slab's own magnetism."]}, "run_times": ["a search for a fragment's poses with the learned potential PET-MAD (127 atoms): 1,455 s on 16 vCPUs (Intel Xeon).", "a search for a step's saddles with the learned potential PET-MAD (132 atoms): 3,616 s on 16 vCPUs (Intel Xeon).", "rev-vdW-DF2 search for a saddle and its ends in our DFT code, with the learned potential PET-MAD choosing the steps (132 atoms): 1,024 s on 16 vCPUs (AMD EPYC).", "rev-vdW-DF2 relaxation of a slab in our DFT code (112 atoms): 39 s on 16 vCPUs (AMD EPYC).", "rev-vdW-DF2 single point on a slab in our DFT code, with a search for lower electronic states, 3 runs (112 to 132 atoms): 21 to 635 s each on 16 vCPUs (AMD EPYC, Intel Xeon).", "r²SCAN+rVV10 single point on a slab in our DFT code, with a search for lower electronic states, 2 runs (112 to 132 atoms): 121 to 460 s each on 16 vCPUs (AMD EPYC, Intel Xeon).", "optB88-vdW single point on a slab in our DFT code, with a search for lower electronic states, 2 runs (112 to 132 atoms): 41 to 189 s each on 16 vCPUs (AMD EPYC, Intel Xeon).", "RPBE single point on a slab in our DFT code, with a search for lower electronic states, 2 runs (112 to 132 atoms): 27 to 73 s each on 16 vCPUs (AMD EPYC, Intel Xeon).", "searches for saddles and their ends with a learned potential, and not DFT (132 atoms): 44 s on one shared H100.", "rev-vdW-DF2 force constants of an adsorbate by finite differences in our DFT code, 4 runs (132 atoms): 559 to 1,013 s each on 16 vCPUs (AMD EPYC, Intel Xeon)."]}